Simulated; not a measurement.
{"formula": "Ca2LaScS4", "space_group": "P2/m", "property": "electric field gradients and quadrupole couplings", "method": {"name": "r²SCAN", "program": "dft", "known_error": "In our tests on 74 crystals, 83 quadrupole couplings of various elements lay typically 10% from the measured ones, and within 25% four times in five, though small ones can be far off."}, "notes": ["The gradients are for atoms at rest. Vzz is the tensor's principal value of largest size. A coupling is the size of eQVzz/h, for the isotope's tabulated quadrupole moment Q (Stone, IAEA, INDC(NDS)-0833, 2021). A site's number counts its element's sites in the structure's order."], "caution": "Some of these results are doubtful; see the notes after them.", "structure": {"cell": {"a": 6.865, "b": 3.956, "c": 6.946, "beta": 109.07}, "sites": [["Ca", "1a", 0, 0, 0], ["Ca", "1e", 0.5, 0.5, 0], ["La", "1f", 0, 0.5, 0.5], ["Sc", "1g", 0.5, 0, 0.5], ["S", "2m", 0.2676, 0, 0.7525], ["S", "2n", 0.2688, 0.5, 0.2596]], "relaxed_in": "r²SCAN", "starting_structure": "a calculated one from the Alexandria database"}, "values": {"sites": {"Ca1": {"Vzz_1e21_V_per_m2": 0.28, "asymmetry": 0.86, "isotope": "43Ca", "quadrupole_coupling_size_MHz": 0.276, "highest_NQR_line_MHz": 0.054}, "Ca2": {"Vzz_1e21_V_per_m2": 0.51, "asymmetry": 0.25, "isotope": "43Ca", "quadrupole_coupling_size_MHz": 0.507, "highest_NQR_line_MHz": 0.108}, "La": {"Vzz_1e21_V_per_m2": -2.47, "asymmetry": 0.24, "isotope": "139La", "quadrupole_coupling_size_MHz": 12.3, "highest_NQR_line_MHz": 2.62}, "Sc": {"Vzz_1e21_V_per_m2": -0.4, "asymmetry": 0.54, "Vzz_axis": "at 21° to its shortest bond (to S)", "isotope": "45Sc", "quadrupole_coupling_size_MHz": 2.15, "highest_NQR_line_MHz": 0.447}, "S1": {"Vzz_1e21_V_per_m2": 3.2, "asymmetry": 0.05, "isotope": "33S", "quadrupole_coupling_size_MHz": 5.38, "highest_NQR_line_MHz": 2.69}, "S2": {"Vzz_1e21_V_per_m2": -3.26, "asymmetry": 0.02, "isotope": "33S", "quadrupole_coupling_size_MHz": 5.47, "highest_NQR_line_MHz": 2.74}}}, "ground_state": {"method": "r²SCAN", "program": "dft", "energy_above_hull_meV_per_atom": 98, "magnetic_order": "none"}, "notes_on_the_results": {"notes": ["At Ca1, Ca2, La, S1 and S2, a coarser mesh of k-points may change the gradient by up to a quarter, or by 0.04 × 10²¹ V/m² where it is small.", "Where the asymmetry is near 1, Vzz's sign and axis say little."]}, "run_times": {"this_property": ["r²SCAN single point with electric field gradients, 2 runs (8 atoms): 16 s (1,008 k-points) and 38 s (2,200 k-points) on 16 vCPUs (Intel Xeon)."]}}